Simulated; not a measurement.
{"formula": "TlZnInSe3", "space_group": "P2_1/m", "property": "relaxed structure and formation energy", "method": {"name": "r²SCAN+rVV10", "program": "our DFT code"}, "notes": ["A learned potential took the relaxation's first steps, and DFT finished it. No distortion of lower symmetry was looked for, except any that an order of spins or orbitals brings, so the crystal may be unstable against one.", "The values with spin–orbit coupling rest on a further run, with no atom moved. All the others leave it out. In our tests on six compounds, our DFT code and VASP differed by 0.01 eV per atom on average in the coupling's effect on the formation energy.", "The hull is built from a list of measured and predicted phases of these elements, in the same method. Most of those were relaxed by a learned potential and then loosely by DFT, which in a few left the potential's cell as it was.", "Without spin–orbit coupling, which lowers free atoms of Tl, Pb, Bi and Po, the cohesive energy is too high.", "A label such as Se1 counts that element's sites, in the structure's order.", "Our list of phases has no other structure of this formula, so none was compared.", "Without spin–orbit coupling, a narrow gap in r²SCAN+rVV10 of a compound of Sb, Te, Hg or Tl can be too wide as well as too narrow."], "values": {"formation_energy_eV_per_atom": -0.658, "energy_above_hull_meV_per_atom": 62, "cohesive_energy_eV_per_atom": 3.12, "band_gap_eV": 1.19, "gap_is_direct": false, "least_direct_gap_eV": 1.64, "density_g_per_cm3": 6.5, "volume_Å3_per_atom": 26.48, "magnetic_order": "none", "formation_energy_with_spin_orbit_eV_per_atom": -0.632, "band_gap_with_spin_orbit_eV": 1.11, "least_direct_gap_with_spin_orbit_eV": 1.56, "dimensions_of_bonding": 3, "is_polar": false, "nearest_neighbours_Å": {"Zn–Se": 2.45, "In–Se": 2.7, "Tl–Se": 3.24}, "neighbours": {"Tl": "7 Se at 3.24 to 3.40 Å", "Zn": "4 Se (1 at 2.45, 2 at 2.47 and 1 at 2.53 Å) and 2 Zn at 2.89 Å [ZnSe₄ tetrahedron]", "In": "6 Se (5 at 2.70 to 2.75 and 1 at 3.17 Å)", "Se1": "1 Zn at 2.45 Å, 2 In at 2.73 Å and 3 Tl (2 at 3.38 and 1 at 3.39 Å)", "Se2": "3 In (1 at 2.70 and 2 at 2.75 Å) and 2 Tl at 3.24 Å", "Se3": "3 Zn (2 at 2.47 and 1 at 2.53 Å), 1 In at 3.17 Å and 2 Tl at 3.40 Å"}, "shortest_distances_of_other_pairs_Å": {"Zn–In": 3.53, "In–In": 3.75, "Tl–Zn": 3.81, "Tl–Tl": 3.96}, "lowest_mixture_of_other_formulas": [{"formula": "TlInSe2", "space_group": "I4/mcm", "share_of_atoms": 0.667, "formation_energy_eV_per_atom": -0.666, "structure_is_from": "the Materials Project"}, {"formula": "ZnSe", "space_group": "F-43m", "share_of_atoms": 0.333, "formation_energy_eV_per_atom": -0.828, "structure_is_from": "the Materials Project"}], "energy_above_that_mixture_meV_per_atom": 62}, "structure": {"cell": {"a": 8.779, "b": 3.96, "c": 9.494, "beta": 105.71}, "sites": [["Tl", "2e", 0.2056, 0.25, 0.2392], ["Zn", "2e", 0.0812, 0.25, 0.6045], ["In", "2e", 0.6653, 0.25, 0.122], ["Se", "2e", 0.1174, 0.25, 0.8691], ["Se", "2e", 0.5318, 0.25, 0.8297], ["Se", "2e", 0.7902, 0.25, 0.4684]], "relaxed_in": "r²SCAN+rVV10", "before_relaxation": {"source": "a calculated one from the Alexandria database", "space_group": "P2_1/m", "cell": {"a": 9.021, "b": 3.995, "c": 9.769, "beta": 105.11}, "sites": [["Tl", "2e", 0.2014, 0.25, 0.2398], ["Zn", "2e", 0.0849, 0.25, 0.6028], ["In", "2e", 0.6605, 0.25, 0.1157], ["Se", "2e", 0.1251, 0.25, 0.8644], ["Se", "2e", 0.5323, 0.25, 0.8307], ["Se", "2e", 0.7964, 0.25, 0.4798]]}}, "notes_on_the_results": {"notes": ["Through its 7 Se, Tl shares faces with 2 Tl, edges with 2 Tl, 3 Zn and 4 In, and corners with 3 Zn and 6 In. Through its 4 Se, Zn shares edges with 3 Tl, 2 Zn and 2 In, and corners with 3 Tl, 2 Zn (Zn–Se–Zn 107°) and 1 In. Through its 6 Se, In shares edges with 4 Tl, 2 Zn and 4 In, and corners with 6 Tl and 1 Zn.", "The formation energy is relative to hcp Tl, hcp Zn, fcc In and trigonal Se.", "No moments survive from a start with parallel spins.", "The band gap is indirect, from a point near k = (0.51, 0.12, −0.07) to a point near k = (0.5, 0.45, 0). The least direct gap lies at a point near k = (0.48, 0, −0.33). Here k is in the reciprocal axes of the conventional cell."], "on_the_method": {"known_error": "On compounds with a large volume per atom in our tests, it missed measured formation enthalpies by 0.06 eV per atom and volumes by 1.7% on average. Its competing phases and elements may have used any of our builds. Put on one zero, their energies agreed within 0.13 meV per atom in nine of ten, but about one magnetic run in fifty ended in another state."}}, "run_times": {"relaxation_and_ground_state": ["The learned potential PET-MAD, first guess at the structure, which DFT may not use (12 atoms): 10 s on 4 vCPUs (AMD EPYC).", "Our DFT code, r²SCAN+rVV10 single point, 2 runs (12 atoms): 17 s (24 k-points) and 47 s (30 k-points, spin-polarised) on 4 vCPUs (Intel Xeon).", "Our DFT code, r²SCAN+rVV10 relaxation, 2 runs (12 atoms): 13 s (120 k-points, 2 steps) and 22 s (30 k-points, 10 steps) on 16 vCPUs (Intel Xeon).", "Our DFT code, r²SCAN+rVV10 single point with band energies, 3 runs (12 atoms, 30 k-points): from 7 s (bands at 69 k-points) to 14 s (bands at 87 k-points) on 16 vCPUs (Intel Xeon), summing to 34 s.", "Our DFT code, r²SCAN+rVV10 single point with band energies (12 atoms, 30 k-points, bands at 25 k-points): 27 s on 4 vCPUs (Intel Xeon).", "Our DFT code, r²SCAN+rVV10+SOC single point with band energies (12 atoms, 24 k-points, bands at 17 k-points): 37 s on 16 vCPUs (Intel Xeon).", "Together these used 35 vCPU-minutes."]}}